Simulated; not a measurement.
{"formula": "Zr5Ir", "space_group": "C2/m", "property": "Bader charges", "method": {"name": "r²SCAN, with Bader's analysis of the density", "program": "our DFT code", "known_error": "In our tests on over 100 crystals, our DFT code's and VASP's mean charges of an element differed by 0.01 e in the median, and by about 0.3 e at most, in perchlorates, where our DFT code's match a calculation with all the electrons."}, "notes": ["Sites are numbered by element in the order of the structure's list, and are given only where an element's atoms differ by 0.05 e or more.", "A Bader charge is not an oxidation state: in a salt it's usually smaller, and in an alloy it also counts how the atoms share the space.", "Our own script averages the atoms' charges, and gives any maximum of the density on a bond between two like atoms of a non-metal or metalloid to those atoms.", "Electrons between the atoms, as in an electride, count as an atom's unless the density has a maximum there.", "The values leave out spin–orbit coupling."], "structure": {"cell": {"a": 10.978, "b": 3.367, "c": 7.326, "beta": 109.82}, "sites": [["Zr", "2a", 0, 0, 0], ["Zr", "4i", 0.3311, 0, 0.1856], ["Zr", "4i", 0.3537, 0, 0.6448], ["Ir", "2c", 0, 0, 0.5]], "relaxed_in": "r²SCAN", "starting_structure": "a calculated one from the Alexandria database"}, "values": {"mean_charges_e": {"Zr": 0.46, "Ir": -2.28}, "charges_of_unlike_sites_e": {"Zr1": 0.24, "Zr2": 0.5, "Zr3": 0.53}, "mean_basin_volumes_Å3": {"Zr": 20.0, "Ir": 27.3}}, "ground_state": {"method": "r²SCAN", "program": "our DFT code", "energy_above_hull_meV_per_atom": 75, "magnetic_order": "none"}, "run_times": {"this_property": ["Our DFT code, r²SCAN single point with Bader charges (6 atoms, 800 k-points): 45 s on 4 vCPUs (AMD EPYC)."]}}